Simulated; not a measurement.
{"formula": "Ba(BrO3)2·H2O", "space_group": "C2/c", "property": "Bader charges", "method": {"name": "r²SCAN, with Bader's analysis of the density", "program": "our DFT code", "known_error": "In our tests on over 100 crystals, our DFT code's and VASP's mean charges of an element differed by 0.01 e in the median, and by about 0.3 e at most, in perchlorates, where our DFT code's match a calculation with all the electrons."}, "notes": ["Sites are numbered by element in the order of the structure's list, and are given only where an element's atoms differ by 0.05 e or more.", "A Bader charge is not an oxidation state: in a salt it's usually smaller, and in an alloy it also counts how the atoms share the space.", "Our own script averages the atoms' charges, and gives any maximum of the density on a bond between two like atoms of a non-metal or metalloid to those atoms.", "The remaining notes are on the crystal's structure and ground state.", "The gap in r²SCAN is typically 20 to 30% too narrow, by our tests."], "structure": {"cell": {"a": 12.872, "b": 7.937, "c": 9.061, "beta": 131.64}, "sites": [["Ba", "4e", 0, 0.1404, 0.25], ["H", "8f", 0.0373, 0.2703, 0.8631], ["Br", "8f", 0.1909, 0.4716, 0.6916], ["O", "4e", 0, 0.8003, 0.25], ["O", "8f", 0.1011, 0.3485, 0.105], ["O", "8f", 0.1459, 0.0313, 0.6319], ["O", "8f", 0.189, 0.408, 0.5148]], "relaxed_in": "r²SCAN", "starting_structure": "a measured one from the Crystallography Open Database"}, "values": {"mean_charges_e": {"Ba": 1.72, "H": 0.62, "Br": 2.13, "O": -1.03}, "charges_of_unlike_sites_e": {"O1": -1.26, "O2": -1.0, "O3": -0.99, "O4": -1.0}, "mean_basin_volumes_Å3": {"Ba": 23.6, "H": 1.9, "Br": 15.0, "O": 16.2}}, "ground_state": {"method": "r²SCAN", "program": "our DFT code", "energy_above_hull_meV_per_atom": 98, "magnetic_order": "none"}, "run_times": {"this_property": ["Our DFT code, r²SCAN single point with Bader charges (24 atoms, 108 k-points): 17 s on 16 vCPUs (AMD EPYC)."]}}